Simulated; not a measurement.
{"formula": "Tl4V2O7", "space_group": "P-3m1", "property": "band gap", "method": {"name": "HSE06, without phonons or spin–orbit coupling, but for the values that name the coupling", "program": "dft", "known_error": "In our tests on 25 oxides of early transition metals to which it gave 2 to 4 eV, HSE06 missed the measured gap, mostly an edge of absorption, by 0.4 eV on average, and was usually too wide."}, "notes": ["The change that spin–orbit coupling makes to the gap is from HSE06 made self-consistent with it."], "structure": {"cell": {"a": 5.955, "c": 7.734}, "sites": [["Tl", "2d", "1/3", "2/3", 0.0873], ["Tl", "2d", "1/3", "2/3", 0.5778], ["V", "2c", 0, 0, 0.2327], ["O", "1a", 0, 0, 0], ["O", "6i", 0.1556, 0.8444, 0.3014]], "relaxed_in": "r²SCAN", "starting_structure": "a measured one from the Crystallography Open Database"}, "values": {"band_gap_eV": 3.25, "gap_type": "indirect", "valence_top_at": "Γ", "conduction_bottom_at": "A", "least_direct_gap_eV": 3.29, "least_direct_gap_at": "Γ", "band_gap_with_spin_orbit_eV": 3.02, "gap_type_with_spin_orbit": "indirect, but nearly direct", "least_direct_gap_with_spin_orbit_eV": 3.04}, "ground_state": {"method": "r²SCAN", "program": "dft", "energy_above_hull_meV_per_atom": 0, "band_gap_eV": 2.66, "band_gap_with_spin_orbit_eV": 2.48, "magnetic_order": "none"}, "run_times": {"this_property": ["HSE06 single point with band energies (13 atoms, 36 k-points, bands at 3 k-points): 20 s on 16 vCPUs (AMD EPYC).", "HSE06 single point (13 atoms, 18 k-points): 6 s on 16 vCPUs (AMD EPYC).", "HSE06+SOC single point (13 atoms, 18 k-points): 38 s on 16 vCPUs (AMD EPYC).", "Together these used 17 vCPU-minutes."]}}